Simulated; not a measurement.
{"formula": "Sc3Fe2Si4", "space_group": "C2/m", "property": "relaxed structure and formation energy", "method": {"name": "r²SCAN", "program": "dft", "known_error": "On magnetic metals in our tests, it missed measured formation enthalpies by 0.08 eV per atom and volumes by 2% on average. Its competing phases and elements may have used any of our builds. Put on one zero, their energies agreed within 0.13 meV per atom in nine of ten, but about one magnetic run in fifty ended in another state."}, "notes": ["A learned potential took the relaxation's first steps, and DFT finished it. No distortion of lower symmetry was looked for, except any that an order of spins or orbitals brings, so the crystal may be unstable against one.", "The hull is built from a list of measured and predicted phases of these elements, in the same method. Most of those were relaxed by a learned potential and then loosely by DFT, which in a few left the potential's cell as it was.", "In our tests the cohesive energies of 22 transition metals missed by 0.4 eV per atom on average, and a compound carries its elements' errors in proportion.", "The states at the Fermi level are averaged over about 0.1 eV.", "A label such as Sc1 counts that element's sites, in the structure's order.", "The formation energy is relative to hcp Sc (ferromagnetic in r²SCAN, unlike the real metal; the moments lower that metal by about 40 meV per Sc atom), ferromagnetic bcc Fe and diamond Si.", "Our list of phases has no other structure of this formula, so none was compared.", "r²SCAN puts the magnetic metals Cr, Fe and Co too low in energy beside many of their compounds, so one that has been made can seem unstable, most of all where that element is among its competing phases. In our tests, the formation energies of CoSb, Co₂P, Zr₂Co, HfCo₂, FeGe, FeSi and Cr₃Si lay about 0.1 to 0.2 eV per atom above measured ones, but those of Pt's alloys with Cr or Fe (CrPt₃, FePt, FePt₃ and Fe₃Pt) lay about as far below.", "r²SCAN can give a metal moments that are too large, or that the real one lacks, and can choose the wrong order."], "caution": "Some of these results are doubtful; see the notes after them.", "structure": {"cell": {"a": 9.889, "b": 3.973, "c": 7.594, "beta": 108.58}, "sites": [["Sc", "2a", 0, 0, 0], ["Sc", "4i", 0.3733, 0, 0.3092], ["Fe", "4i", 0.3201, 0, 0.6471], ["Si", "4i", 0.0948, 0, 0.4118], ["Si", "4i", 0.2816, 0, 0.9258]], "relaxed_in": "r²SCAN", "before_relaxation": {"source": "a calculated one from the Alexandria database", "space_group": "C2/m", "cell": {"a": 9.872, "b": 3.981, "c": 7.515, "beta": 108.73}, "sites": [["Sc", "2a", 0, 0, 0], ["Sc", "4i", 0.3775, 0, 0.3084], ["Fe", "4i", 0.3188, 0, 0.6405], ["Si", "4i", 0.0958, 0, 0.4083], ["Si", "4i", 0.2806, 0, 0.9206]]}}, "values": {"formation_energy_eV_per_atom": -0.652, "energy_above_hull_meV_per_atom": 50, "cohesive_energy_eV_per_atom": 5.11, "band_gap_eV": 0.0, "states_at_fermi_level_per_eV_per_atom": 0.41, "unenhanced_sommerfeld_coefficient_mJ_per_K2_per_mol_of_atoms": 0.97, "density_g_per_cm3": 4.21, "volume_Å3_per_atom": 15.71, "magnetic_order": "antiferromagnetic", "kind_of_order_is_decided_in_this_method": true, "net_moment_μB_per_formula_unit": 0.0, "dimensions_of_bonding": 3, "is_polar": false, "nearest_neighbours_Å": {"Fe–Si": 2.26, "Sc–Si": 2.76}, "neighbours": {"Sc1": "8 Si (4 at 2.86, 2 at 2.96 and 2 at 3.01 Å), 4 Fe at 3.36 Å and 6 Sc (4 at 3.59 and 2 at 3.69 Å)", "Sc2": "8 Si at 2.76 to 3.09 Å, 4 Fe (1 at 2.78, 2 at 2.85 and 1 at 2.94 Å) and 4 Sc (1 at 3.17, 2 at 3.59 and 1 at 3.69 Å)", "Fe": "4 Si (2 at 2.26, 1 at 2.27 and 1 at 2.37 Å) and 4 Sc (1 at 2.78, 2 at 2.85 and 1 at 2.94 Å)", "Si1": "3 Fe (2 at 2.26 and 1 at 2.37 Å), 1 Si at 2.63 Å and 6 Sc at 2.85 to 3.09 Å", "Si2": "1 Fe at 2.27 Å, 2 Si at 2.46 Å and 6 Sc at 2.76 to 3.01 Å"}, "shortest_distances_of_other_pairs_Å": {"Fe–Fe": 2.98}, "lowest_mixture_of_other_formulas": [{"formula": "ScFe2Si2", "space_group": "Pbcm", "share_of_atoms": 0.556, "formation_energy_eV_per_atom": -0.567, "structure_is_from": "the Materials Project"}, {"formula": "ScSi", "space_group": "Cmcm", "share_of_atoms": 0.444, "formation_energy_eV_per_atom": -0.87, "structure_is_from": "the Materials Project"}], "energy_above_that_mixture_meV_per_atom": 50}, "notes_on_the_results": {"notes": ["The relaxed crystal is itself among the listed phases, one from Alexandria.", "In its magnetic order, a distortion shifts atoms by up to 0.02 Å, which is averaged out in the structure that is given."]}, "run_times": {"relaxation_and_ground_state": ["The learned potential PET-OMat, first guess at the structure, which DFT may not use (9 atoms): 9 s on 4 vCPUs (AMD EPYC).", "r²SCAN single point, 2 runs (9 atoms): 10 s (384 k-points, light settings) and 17 s (72 k-points, spin-polarised) on 4 vCPUs (AMD EPYC).", "r²SCAN single point, 25 runs (spin-polarised): from 10 s (9 atoms, 288 k-points, light settings) to 1.9 min (18 atoms, 400 k-points) on 16 vCPUs, summing to 15 min.", "r²SCAN relaxation, 6 runs (spin-polarised): from 19 s (9 atoms, 240 k-points, 7 steps) to 71 s (18 atoms, 150 k-points, 7 steps) on 16 vCPUs (AMD EPYC), summing to 4.4 min.", "r²SCAN single point (18 atoms, 192 k-points, spin-polarised, light settings): 3.7 min on 16 vCPUs (AMD EPYC).", "r²SCAN single point with band energies (18 atoms, 400 k-points, bands at 474 k-points, spin-polarised): 3.1 min on 16 vCPUs (AMD EPYC).", "Together these used 7.0 vCPU-hours."]}}